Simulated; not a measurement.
{"formula": "CuZnNiF6", "space_group": "P4_2nm", "property": "electronic permittivity and Born charges", "method": {"name": "HSE06 perturbation theory, with the ions held, on the structure from r²SCAN+U (U = 2.4 eV on Ni), in its magnetic order", "program": "dft", "known_error": "In our tests of HSE06 on 15 magnetic insulators, beside four in which it gave no value or didn't finish, the electronic permittivity was typically 6% from the measured one, and no crystal's mean error was much over 10%, except in two compounds of Eu, whose values were 20 and 51% too high."}, "notes": ["The indices and the reflectance, at normal incidence, hold well below the gap and above the vibrations, and the polarisability is by Clausius and Mossotti's relation. A single permittivity is a mean over directions, and the single index and the reflectance follow from the mean electronic permittivity. The principal indices are listed lowest first, and the birefringence is their spread.", "Tensors have x along a and y in the plane of a and b, and a Born tensor is that of the atom at its site's listed position, with a row for each direction of the field. An element's sites are numbered in the structure's order.", "The structure's stability wasn't tested in HSE06.", "The remaining notes are on the crystal's structure and ground state.", "r²SCAN+U can choose the wrong magnetic order, or give one to a crystal that really has none."], "caution": "Some of these results are doubtful; see the notes after them.", "structure": {"cell": {"a": 4.611, "c": 9.516}, "sites": [["Cu", "2a", 0, 0, 0], ["Zn", "2a", 0, 0, 0.3319], ["Ni", "2a", 0, 0, 0.6667], ["F", "4c", 0.1979, 0.1979, 0.829], ["F", "4c", 0.2048, 0.2048, 0.5016], ["F", "4c", 0.1999, 0.1999, 0.1683]], "relaxed_in": "r²SCAN+U (U = 2.4 eV on Ni)", "starting_structure": "a calculated one from the Alexandria database"}, "values": {"electronic_permittivity": 2.44, "refractive_index": 1.56, "principal_refractive_indices": [1.556, 1.556, 1.569], "birefringence": 0.013, "reflectance_below_the_gap": 0.048, "electronic_polarisability_Å3_per_formula_unit": 7.82, "electronic_permittivity_tensor": [[2.42, 0, 0], [0, 2.42, 0], [0, 0, 2.46]], "born_charges_e": [{"site": "Cu", "mean": 2.24, "tensor": [[2.23, -0.25, 0], [-0.25, 2.23, 0], [0, 0, 2.26]]}, {"site": "Zn", "mean": 2.33, "tensor": [[2.29, -0.12, 0], [-0.12, 2.29, 0], [0, 0, 2.42]]}, {"site": "Ni", "mean": 2.17, "tensor": [[2.13, -0.15, 0], [-0.15, 2.13, 0], [0, 0, 2.25]]}, {"site": "F1", "mean": -1.12, "tensor": [[-1.07, -0.41, -0.04], [-0.41, -1.07, -0.04], [-0.04, -0.04, -1.21]]}, {"site": "F2", "mean": -1.13, "tensor": [[-1.13, -0.51, 0.02], [-0.51, -1.13, 0.02], [0.03, 0.03, -1.11]]}, {"site": "F3", "mean": -1.13, "tensor": [[-1.12, -0.45, -0.01], [-0.45, -1.12, -0.01], [0.01, 0.01, -1.14]]}]}, "ground_state": {"method": "r²SCAN+U", "program": "dft", "energy_above_hull_meV_per_atom": 21, "magnetic_order": "ferrimagnetic", "kind_of_order_is_decided_in_this_method": false}, "notes_on_the_results": {"notes": ["Where the gap without exact exchange is narrow or closed, as it is here, HSE06's electronic permittivity can be far off.", "The remaining notes are on the crystal's structure and ground state.", "In a separate calculation of its elastic constants at 0 K, a strain lowered the structure's energy, so it came out mechanically unstable. These values are for it undistorted.", "The magnetic order is undecided, since the lowest states are too close to rank with confidence.", "The crystal has moments on Cu, which has no U, and in our tests on such compounds the gap in r²SCAN+U was typically a third of HSE06's."]}, "run_times": {"this_property": ["HSE06 single point (18 atoms, 75 k-points, spin-polarised): 99 s on 16 vCPUs (Intel Xeon).", "HSE06 DFPT permittivity and Born charges with their ground state (18 atoms, 75 k-points, further k-points of its own for the field's response, spin-polarised): 6.2 min on 32 vCPUs (Intel Xeon).", "Together these used 3.8 vCPU-hours."]}}